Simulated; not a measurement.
{"formula": "NaBiCo2F8", "space_group": "Cmmm", "property": "magnetic ground state among collinear orders", "method": {"name": "r²SCAN+U (U = 2.3 eV on Co)", "program": "dft", "known_error": "On oxides and halides with a U in our tests, it told rightly whether a magnet has a net moment or is an antiferromagnet in 158 of 184, missed measured ordered moments by 0.3 μB on average, and gave an order to 10 of 11 that really have none. Its competing phases and elements may have used any of our builds. Put on one zero, their energies agreed within 0.13 meV per atom in nine of ten, but about one magnetic run in fifty ended in another state."}, "notes": ["The moments are spins alone, and a site's is that within a sphere whose radius is about 0.4 of its atom's shortest bond.", "A label such as F1 counts that element's sites, in the structure's order.", "The values with spin–orbit coupling rest on a further run, with no atom moved and the spins started along c. All the others leave it out.", "In our tests on five chlorides and bromides, the gap in r²SCAN with a U was up to 1.5 eV too narrow. We have tested no fluoride, whose gap may be several eV too narrow.", "With spin–orbit coupling a gap in r²SCAN+U is usually too narrow, so it needn't be nearer the real one than the gap without."], "caution": "Some of these results are doubtful; see the notes after them.", "values": {"magnetic_order": "antiferromagnetic", "kind_of_order_is_decided_in_this_method": true, "net_moment_μB_per_formula_unit": 0.0, "site_moments_μB": {"Co": [2.64, -2.64], "F1": [0.06, -0.06]}, "with_spin_orbit": {"sizes_of_spin_moments_μB": {"Co": 2.63}}, "without_it_on_the_same_k_points": {"sizes_of_spin_moments_μB": {"Co": 2.64}}, "list_of_orders": [{"order": "the ground state's order (spins opposed in none of the Co–Co pairs at 3.13 Å, all at 3.52 Å and all at 5.01 Å)", "energy_meV_per_magnetic_atom": -3.1}, {"order": "spins opposed in none of the Co–Co pairs at 3.13 Å, all at 3.52 Å and none at 5.01 Å", "energy_meV_per_magnetic_atom": -2.8}, {"order": "spins opposed in none of the Co–Co pairs at 3.13 Å, all at 3.52 Å and half at 5.01 Å", "energy_meV_per_magnetic_atom": -2.8}, {"order": "spins opposed in all of the Co–Co pairs at 3.13 Å, all at 3.52 Å and all at 5.01 Å", "energy_meV_per_magnetic_atom": -2.4}, {"order": "parallel spins", "energy_meV_per_magnetic_atom": 0}]}, "structure": {"cell": {"a": 7.069, "b": 7.109, "c": 6.648}, "sites": [["Na", "2a", 0, 0, 0], ["Bi", "2d", 0, 0, 0.5], ["Co", "4l", 0, 0.5, 0.2354], ["F", "4i", 0, 0.3188, 0], ["F", "4j", 0, 0.3224, 0.5], ["F", "8o", 0.2154, 0, 0.2509]], "relaxed_in": "r²SCAN+U (U = 2.3 eV on Co)", "starting_structure": "a calculated one from the Alexandria database"}, "ground_state": {"method": "r²SCAN+U", "program": "dft", "energy_above_hull_meV_per_atom": 72}, "notes_on_the_results": {"notes": ["By their coarse meshes of k-points, the list's energies can be several meV off.", "Spins are parallel out to 3.13 Å, and opposed in all of the Co–Co pairs at 3.52 Å and in all at 5.01 Å.", "This is the lowest state found from 13 collinear starts. The list's distances and energies, per Co, are from rougher runs with fewer k-points, on the structure relaxed from parallel spins. With the full k-points, and relaxed only where that promised a gain, this state lies 3.1 meV per Co below parallel spins. Relaxing this order promised next to no gain, so its structure is the one to which the parallel start relaxed. The list leaves out further states, from −2.2 up.", "The electrons with a U may settle in several states, and this is the lowest that a search found in this cell."]}}